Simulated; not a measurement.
{"formula": "TaNiAs2", "space_group": "P-3m1", "property": "plasma frequency and Fermi velocity", "method": {"name": "r²SCAN", "program": "The DFT code and BoltzTraP2 26.3.1", "known_error": "In our tests on 28 metals, its plasma frequencies missed the measured ones by 13% in the median and were mostly too high, most of all in the magnets Fe and FeSn, at 1.7 and 2.6 times the measured."}, "notes": ["BoltzTraP2 interpolated the bands from 348 irreducible k-points. The sums over the Fermi surface are at 300 K, without spin–orbit coupling. The plasma frequency is Drude's, unscreened. All electrons are taken to have one mean free path λ, which isn't calculated. Correlations that make electrons heavier are left out."], "values": {"plasma_frequency_eV": 5.15, "rms_fermi_velocity_1e5_m_per_s": 5.72, "resistivity_times_mean_free_path_1e-16_ohm_m2": 11.1, "lowest_plasma_frequency_eV": 4.84, "highest_plasma_frequency_eV": 5.74, "resistivity_times_mean_free_path_along_best_axis_1e-16_ohm_m2": 9.3, "resistivity_times_mean_free_path_along_worst_axis_1e-16_ohm_m2": 12.3}, "structure": {"cell": {"a": 3.526, "c": 5.875}, "sites": [["Ta", "1a", 0, 0, 0], ["Ni", "1b", 0, 0, 0.5], ["As", "2d", "1/3", "2/3", 0.2817]], "relaxed_in": "r²SCAN", "starting_structure": "a calculated one from the Alexandria database"}, "ground_state": {"method": "r²SCAN", "program": "dft", "energy_above_hull_meV_per_atom": 25, "magnetic_order": "none"}, "notes_on_the_results": {"notes": ["The plasma frequency is 4.84 eV in the ab plane and 5.74 along c, with a root mean square of 5.15. On their own k-mesh, these sums have 0.49 states per eV and atom at the Fermi level.", "The resistivity times λ is 12.3 × 10⁻¹⁶ Ω m² in the ab plane and 9.30 along c, with a harmonic mean of 11.1."]}, "run_times": {"this_property": ["r²SCAN single point with band energies, 3 runs (4 atoms, 847 k-points): from 18 s (bands at 320 k-points) to 20 s (bands at 348 k-points) on 4 vCPUs (Intel Xeon), summing to 57 s.", "BoltzTraP2, band interpolation and Boltzmann transport, 2 runs (4 atoms, 3 bands): 6 s (147 irreducible k-points) and 7 s (348 irreducible k-points) on 4 vCPUs (AMD EPYC).", "Together these used 4.7 vCPU-minutes."]}}